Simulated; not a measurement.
{"formula": "Cu2CdGeSe4", "space_group": "Pc", "property": "band gap under pressure", "method": {"name": "r²SCAN, from cells of slightly less and more volume with the shape and atoms relaxed, at 0 K", "program": "dft", "known_error": "In our tests of r²SCAN on nine mostly stiff crystals without moments, the gap's dE/d ln V was on average 1.0 eV from the measured one and its dE/dP 7 meV per GPa, though a soft crystal's error per GPa can be many times that."}, "notes": ["The remaining notes are on the crystal's structure and ground state.", "r²SCAN puts Cu's and Ag's filled d levels too high, so such a compound's gap is typically 0.6 to 1.1 eV too narrow, and can close."], "caution": "The crystal's structure or ground state is in some doubt; see the notes after the results.", "values": {"gap_slope_with_pressure_meV_per_GPa": 45.1, "gap_slope_with_log_volume_eV": -2.82, "least_direct_gap_slope_with_log_volume_eV": -2.82, "hydrostatic_bulk_modulus_GPa": 62.4}, "structure": {"cell": {"a": 6.636, "b": 6.988, "c": 10.376, "beta": 129.68}, "sites": [["Cu", "2a", 0, 0.1574, 0], ["Cu", "2a", 0.2585, 0.324, 0.7512], ["Cd", "2a", 0.7529, 0.3286, 0.245], ["Ge", "2a", 0.5, 0.1695, 0.4981], ["Se", "2a", 0.1561, 0.3433, 0.2482], ["Se", "2a", 0.3455, 0.1467, 0.9813], ["Se", "2a", 0.6188, 0.314, 0.7494], ["Se", "2a", 0.8792, 0.1614, 0.5159]], "relaxed_in": "r²SCAN", "starting_structure": "a calculated one from the Materials Project"}, "ground_state": {"method": "r²SCAN", "program": "dft", "energy_above_hull_meV_per_atom": 15, "band_gap_eV": 0.2, "magnetic_order": "none"}, "notes_on_the_results": {"notes": ["With 1% less and more volume (steps of 0.01 in ln V), and the shape and atoms relaxed, the pressure changes by +0.64 and −0.61 GPa, which is a bulk modulus of 62.4 GPa. Each 1% of volume changes a by 0.29%, b by 0.33% and c by 0.35%, and the angles too.", "The r²SCAN gap changes by +29 meV when squeezed and by −28 meV when stretched, so dE/d ln V is −2.82 eV and dE/dP is 45.1 meV per GPa.", "The gap stays direct, so the least direct gap has nearly the same slope.", "The remaining notes are on the crystal's structure and ground state.", "Another structure of this formula, one from the Materials Project in space group I-42m, lies 12 meV per atom below the crystal."]}, "run_times": {"this_property": ["r²SCAN relaxation in a fixed cell, 7 runs (16 atoms, 120 k-points): from 30 s (1 step) to 63 s (4 steps) on 16 vCPUs, summing to 6.1 min.", "r²SCAN single point with band energies, 3 runs (16 atoms, 72 k-points): from 31 s to 37 s (both of those: bands at 129 k-points) on 16 vCPUs (AMD EPYC), summing to 99 s.", "Together these used 2.1 vCPU-hours."]}}